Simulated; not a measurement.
{"material": "amorphous SiO₂/largely crystalline HfO₂ with an oxide layer of 75% In and 25% La", "family": "dipole layers between amorphous silica and largely crystalline hafnia", "design": {"dopant": "La", "codopant": "In", "share": 75}, "added_cations_1e14_per_cm2": {"In": 5.44, "La": 1.81}, "method": "Learned potentials made this structure. NEP89 quenched the two films, and PET-MAD relaxed them, and then, with every mass set to 25 u, melted the middle of the stack at 5000 K, held it at 3200 K for 4.5 ps, cooled it to 1400 K in 9 ps and then to 100 K, and relaxed it. r²SCAN at 500 eV (PAW, Γ point, dipole correction) then relaxed it for up to 12 steps, towards 0.12 eV/Å. Atoms tagged 0 stayed where the potentials put them, and those tagged 2 moved as one body. The undoped stacks' and crystalline oxides' values were calculated beforehand in the DFT code, with the same PAW files. A threshold shift is the vacuum step of a blank, which is the same stack with a layer of HfO₂, less this stack's.", "check_against_measurements": "This method missed its check: for six elements, differences between mean shifts were 0.32 V off, where 0.25 was allowed and predicting no change gives 0.44. That supports a large change's direction, and not its size. The other quantities are unchecked. No measured shift was compared for In.", "limits": "There is no silicon channel, gate metal or fixed charge, and the layer was put at the interface by hand. The potentials have no explicit long-range electrostatics. PET-MAD's energies favour large dipoles more than r²SCAN's do, so it probably exaggerates differences between layers. The slab's free faces can set its gap. The melt's height is fixed by an assumed volume for each oxide, which the added thickness mostly repeats.", "note": "This is one small glass. Its step scatters from glass to glass by 0.6 to 1.2 V, depending on the layer, so only the mean of many is a prediction. A state's shares are as the DFT code divides it among the atoms, and another division would give other shares.", "zero_of_the_shifts": "The blank only adds HfO₂ to HfO₂, which should shift nothing, yet its vacuum step lies 0.26 ± 0.05 V from that of the stack with no layer, for an unknown cause. So the zero of these shifts is unsure by about that much, and those from the blank were mostly more negative than the measured ones. This layer's mean shift is negative from the blank and positive from the stack with no layer, so the calculation doesn't show which way it moves a threshold.", "threshold_shift_of_all_cells_V": {"mean": -0.252, "standard_error": 0.069, "cells": 127, "mean_from_the_stack_with_no_layer": 0.016}, "r2SCAN": {"vacuum_step_hafnia_less_silica_eV": -1.744, "slab_gap_eV": 3.022, "highest_filled_state_shares": {"O": 0.94, "Si": 0.04, "Hf": 0.0, "La": 0.0, "In": 0.02}, "lowest_empty_state_shares": {"O": 0.57, "Si": 0.02, "Hf": 0.03, "La": 0.01, "In": 0.36}, "threshold_shift_V": 0.083, "largest_force_left_eV_per_angstrom": 0.073, "dopants": {"In": {"effective_coordination_number": 4.34, "oxygen_bond_angstrom": 2.082, "share_of_its_oxygens_on_Si": 0.39, "share_of_its_oxygens_on_Hf": 0.57}, "La": {"effective_coordination_number": 5.71, "oxygen_bond_angstrom": 2.461, "share_of_its_oxygens_on_Si": 0.42, "share_of_its_oxygens_on_Hf": 0.5}}, "Si_O_Si_bridges": 42, "oxygens_on_one_Si": 12, "O_O_bonds": 0}, "structure_from_the_learned_potentials": {"cell_angstrom": [10.5, 10.5, 29.0], "elements": "O O O O O O Si O O O O Si O Si O O O O O O Si Si O O O Si O O Si Si O O Si O O O Si Si O O O Si O Si O Si O O O O O Si Si Si O O Si Si O Si O Si O Si O O O Si O O O Si O Hf Hf O O Hf O Hf Hf O O Hf O O Hf O O O O O Hf Hf Hf O O O O O O Hf O Hf O O O Hf O Hf O Hf Hf Hf O O Hf O O O O O O Hf O O O O O O O O Hf O O O Hf Hf O O Hf Hf O O O O La In O In O La O O O O In O O In In In O O", "tags": "01110010100100101010101110010100001011001011010001100111001001001101110112221122112222222111111122212222122211122111112121111222112112212122211111111111111111111111", "positions_angstrom": [[5.513, 0.102, 5.52], [7.96, 1.727, 11.913], [9.902, 4.696, 11.846], [6.231, 6.964, 10.182], [1.048, 9.253, 6.284], [4.401, 6.578, 8.409], [4.356, 3.467, 9.65], [0.268, 1.223, 5.479], [0.3, 8.698, 13.778], [9.171, 1.807, 7.466], [7.974, 6.078, 5.351], [1.43, 8.12, 12.768], [6.774, 4.021, 6.33], [9.333, 6.546, 8.093], [8.51, 9.95, 11.948], [2.059, 8.61, 8.598], [8.649, 6.951, 12.08], [5.366, 3.629, 8.411], [9.45, 6.372, 9.686], [2.837, 3.448, 8.971], [5.094, 7.679, 9.333], [8.251, 4.642, 6.13], [1.585, 4.159, 13.415], [5.87, 6.033, 12.554], [8.998, 1.823, 19.346], [6.03, 10.327, 8.535], [4.247, 4.987, 6.367], [6.72, 0.214, 9.966], [10.263, 1.562, 8.618], [2.544, 8.996, 10.096], [8.074, 7.434, 7.538], [4.642, 2.486, 6.112], [9.298, 1.867, 5.845], [9.106, 3.44, 5.408], [9.416, 0.746, 9.762], [2.879, 0.58, 6.019], [8.465, 0.654, 13.091], [5.572, 6.261, 16.4], [4.71, 0.629, 7.994], [7.489, 8.835, 5.424], [1.944, 0.754, 15.306], [4.408, 0.924, 6.404], [1.449, 8.556, 11.206], [3.153, 1.313, 11.293], [7.22, 0.104, 7.481], [0.948, 4.996, 12.207], [5.75, 8.758, 8.297], [9.016, 5.047, 7.519], [2.831, 7.26, 6.463], [1.844, 2.29, 11.164], [2.842, 0.06, 10.327], [1.318, 0.357, 6.4], [1.547, 7.996, 7.19], [1.588, 3.404, 9.998], [1.14, 6.5, 12.796], [1.653, 4.836, 10.753], [7.268, 7.373, 6.105], [4.265, 6.544, 6.787], [7.525, 4.859, 10.804], [5.257, 3.793, 6.798], [1.049, 0.831, 7.937], [6.095, 5.593, 11.041], [5.643, 7.14, 6.144], [7.098, 10.354, 5.869], [4.404, 2.143, 10.617], [3.99, 8.297, 10.33], [0.276, 7.023, 7.473], [8.132, 0.531, 10.741], [6.719, 5.382, 15.636], [0.244, 2.989, 9.226], [8.124, 0.929, 5.207], [8.876, 5.742, 11.091], [9.15, 9.855, 20.095], [0.374, 1.922, 23.362], [0.374, 7.177, 23.36], [5.627, 3.075, 23.784], [5.915, 7.813, 16.844], [5.845, 3.38, 18.117], [9.128, 8.326, 23.785], [9.125, 9.762, 22.256], [0.225, 0.91, 19.672], [5.916, 7.173, 19.69], [2.119, 8.324, 23.786], [7.374, 7.178, 23.365], [7.374, 0.672, 21.776], [3.873, 0.672, 21.774], [2.124, 4.511, 22.263], [5.625, 8.326, 23.793], [9.125, 5.884, 23.734], [3.868, 2.865, 18.312], [5.837, 1.858, 19.454], [2.714, 5.575, 17.813], [2.118, 8.995, 18.285], [10.477, 0.456, 15.736], [7.441, 0.646, 19.666], [9.148, 4.841, 20.275], [7.378, 3.399, 21.969], [3.874, 5.924, 21.778], [0.377, 5.915, 21.781], [7.597, 4.315, 18.283], [0.376, 3.389, 21.971], [3.874, 7.174, 23.365], [5.621, 0.634, 23.73], [2.123, 9.759, 22.255], [7.143, 9.811, 18.062], [0.374, 8.639, 21.962], [2.127, 5.882, 23.735], [5.626, 4.515, 22.259], [2.28, 8.48, 16.383], [3.725, 1.16, 19.608], [6.534, 2.517, 16.489], [5.624, 9.763, 22.261], [9.128, 4.513, 22.262], [7.389, 5.746, 19.67], [5.555, 4.603, 20.11], [9.056, 9.497, 16.248], [2.019, 3.711, 17.909], [5.631, 9.985, 20.217], [2.122, 3.071, 23.792], [2.098, 3.664, 15.97], [3.875, 3.397, 21.974], [10.035, 2.125, 16.485], [0.699, 7.692, 18.861], [3.947, 5.866, 19.482], [0.455, 10.301, 17.942], [9.123, 0.632, 23.729], [3.875, 8.646, 21.976], [0.374, 0.665, 21.777], [7.387, 8.018, 14.561], [1.793, 2.101, 19.332], [7.373, 5.925, 21.781], [0.18, 4.604, 18.037], [5.373, 8.765, 18.68], [9.125, 3.074, 23.789], [5.622, 5.884, 23.733], [2.103, 10.16, 20.111], [7.375, 1.928, 23.358], [0.231, 5.857, 19.577], [7.373, 8.646, 21.974], [2.123, 0.63, 23.727], [3.873, 1.924, 23.359], [7.034, 9.367, 15.769], [4.528, 3.098, 14.177], [8.763, 6.887, 18.773], [2.879, 8.253, 13.467], [7.323, 0.446, 14.272], [8.951, 4.136, 16.425], [9.197, 7.319, 13.961], [5.104, 10.206, 15.444], [3.198, 9.65, 14.874], [3.88, 10.276, 18.194], [1.854, 6.117, 15.484], [9.801, 0.961, 13.909], [4.302, 6.228, 15.373], [3.565, 7.794, 19.073], [10.015, 5.974, 15.323], [5.678, 1.603, 14.867], [4.804, 4.682, 10.629], [2.114, 4.918, 20.108], [5.33, 4.949, 14.051], [2.449, 2.492, 14.206], [9.324, 8.76, 18.228], [5.228, 5.433, 17.77], [3.311, 0.991, 12.879]]}, "structure_after_r2SCAN": {"cell_angstrom": [10.5, 10.5, 29.0], "elements": "O O O O O O Si O O O O Si O Si O O O O O O Si Si O O O Si O O Si Si O O Si O O O Si Si O O O Si O Si O Si O O O O O Si Si Si O O Si Si O Si O Si O Si O O O Si O O O Si O Hf Hf O O Hf O Hf Hf O O Hf O O Hf O O O O O Hf Hf Hf O O O O O O Hf O Hf O O O Hf O Hf O Hf Hf Hf O O Hf O O O O O O Hf O O O O O O O O Hf O O O Hf Hf O O Hf Hf O O O O La In O In O La O O O O In O O In In In O O", "tags": "01110010100100101010101110010100001011001011010001100111001001001101110112221122112222222111111122212222122211122111112121111222112112212122211111111111111111111111", "positions_angstrom": [[5.513, 0.102, 5.52], [7.911, 1.847, 11.777], [9.805, 4.742, 11.826], [6.186, 7.001, 10.194], [1.048, 9.253, 6.284], [4.401, 6.578, 8.409], [4.355, 3.487, 9.65], [0.268, 1.223, 5.479], [0.11, 8.855, 13.643], [9.171, 1.807, 7.466], [7.974, 6.078, 5.351], [1.249, 8.265, 12.666], [6.774, 4.021, 6.33], [9.333, 6.546, 8.093], [8.409, 10.057, 11.975], [2.059, 8.61, 8.598], [8.494, 7.0, 11.986], [5.366, 3.629, 8.411], [9.442, 6.388, 9.68], [2.837, 3.448, 8.971], [5.059, 7.704, 9.331], [8.251, 4.642, 6.13], [1.547, 4.408, 13.336], [5.885, 6.059, 12.546], [8.703, 2.118, 19.291], [6.03, 10.327, 8.535], [4.247, 4.987, 6.367], [6.694, 0.233, 9.959], [10.263, 1.562, 8.618], [2.528, 9.074, 10.07], [8.074, 7.434, 7.538], [4.642, 2.486, 6.112], [9.298, 1.867, 5.845], [9.106, 3.44, 5.408], [9.414, 0.727, 9.749], [2.879, 0.58, 6.019], [8.317, 0.836, 13.03], [5.316, 6.552, 16.315], [4.71, 0.629, 7.994], [7.489, 8.835, 5.424], [1.707, 0.988, 15.234], [4.408, 0.924, 6.404], [1.356, 8.728, 11.125], [3.159, 1.364, 11.316], [7.22, 0.104, 7.481], [0.843, 5.14, 12.105], [5.75, 8.758, 8.297], [9.016, 5.047, 7.519], [2.831, 7.26, 6.463], [1.871, 2.38, 11.212], [2.852, 0.136, 10.317], [1.318, 0.357, 6.4], [1.547, 7.996, 7.19], [1.582, 3.44, 9.992], [0.937, 6.664, 12.621], [1.558, 4.908, 10.667], [7.268, 7.373, 6.105], [4.265, 6.544, 6.787], [7.459, 4.87, 10.73], [5.257, 3.793, 6.798], [1.049, 0.831, 7.937], [6.051, 5.62, 11.026], [5.643, 7.14, 6.144], [7.098, 10.354, 5.869], [4.417, 2.182, 10.646], [3.954, 8.342, 10.323], [0.276, 7.023, 7.473], [8.105, 0.58, 10.7], [6.47, 5.66, 15.587], [0.243, 2.973, 9.247], [8.124, 0.929, 5.207], [8.788, 5.77, 11.045], [8.843, 10.144, 19.993], [0.05, 2.248, 23.256], [0.051, 7.503, 23.254], [5.303, 3.402, 23.677], [5.65, 8.101, 16.74], [5.532, 3.664, 17.948], [8.804, 8.653, 23.679], [8.801, 10.088, 22.15], [-0.068, 1.206, 19.576], [5.616, 7.494, 19.58], [1.796, 8.651, 23.68], [7.05, 7.505, 23.259], [7.05, 0.999, 21.669], [3.55, 0.999, 21.667], [1.801, 4.837, 22.157], [5.301, 8.652, 23.686], [8.801, 6.211, 23.628], [3.562, 3.199, 18.273], [5.562, 2.158, 19.287], [2.426, 5.858, 17.701], [1.832, 9.289, 18.173], [10.241, 0.754, 15.727], [7.143, 0.953, 19.563], [8.824, 5.158, 20.168], [7.054, 3.725, 21.863], [3.551, 6.25, 21.672], [0.054, 6.242, 21.674], [7.279, 4.566, 18.192], [0.052, 3.716, 21.865], [3.55, 7.501, 23.258], [5.298, 0.961, 23.624], [1.8, 10.086, 22.149], [6.867, 10.1, 17.968], [0.05, 8.966, 21.856], [1.803, 6.209, 23.629], [5.302, 4.842, 22.153], [2.028, 8.766, 16.279], [3.44, 1.459, 19.496], [6.173, 2.811, 16.307], [5.3, 10.09, 22.155], [8.804, 4.84, 22.156], [7.06, 6.028, 19.555], [5.24, 4.916, 20.013], [8.808, 9.772, 16.143], [1.711, 3.996, 17.812], [5.295, 10.314, 20.101], [1.799, 3.398, 23.685], [1.848, 3.91, 15.889], [3.551, 3.724, 21.868], [9.774, 2.431, 16.422], [0.387, 7.996, 18.738], [3.636, 6.17, 19.377], [0.173, 10.602, 17.84], [8.8, 0.958, 23.623], [3.552, 8.973, 21.87], [0.05, 0.992, 21.671], [7.159, 8.264, 14.45], [1.484, 2.393, 19.229], [7.05, 6.251, 21.675], [-0.117, 4.915, 17.937], [5.076, 9.074, 18.57], [8.801, 3.4, 23.682], [5.299, 6.21, 23.627], [1.794, 10.454, 20.006], [7.051, 2.255, 23.252], [-0.093, 6.163, 19.468], [7.05, 8.973, 21.868], [1.799, 0.956, 23.621], [3.55, 2.251, 23.253], [6.79, 9.606, 15.655], [4.262, 3.298, 14.041], [8.448, 7.156, 18.636], [2.668, 8.354, 13.437], [7.116, 0.69, 14.156], [8.665, 4.467, 16.319], [8.956, 7.564, 13.831], [4.869, 10.427, 15.345], [2.963, 9.889, 14.714], [3.57, 10.591, 18.074], [1.618, 6.411, 15.374], [9.627, 1.182, 13.863], [4.066, 6.485, 15.267], [3.269, 8.096, 18.956], [9.776, 6.228, 15.213], [5.417, 1.79, 14.684], [4.745, 4.728, 10.621], [1.788, 5.241, 20.006], [5.069, 5.138, 14.026], [2.216, 2.697, 14.158], [9.01, 9.048, 18.138], [4.948, 5.743, 17.683], [3.28, 1.034, 12.912]]}, "run_times": ["melt and quench of 2 cells with the learned potential PET-MAD, 64 runs (164 atoms): 2,007 to 5,425 s each on 4 vCPUs (AMD EPYC, Intel Xeon).", "r²SCAN relaxation, 127 runs (164 atoms): 134 to 1,088 s each on 16 vCPUs (AMD EPYC, Intel Xeon).", "HSE06 single point, 4 runs (164 atoms): 428 to 749 s each on 16 vCPUs (AMD EPYC)."]}